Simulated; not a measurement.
{"formula": "MnRhVSe4", "space_group": "P1", "property": "effective masses", "method": {"name": "r²SCAN without spin–orbit coupling or phonons, as the bare bands' conductivity masses, averaged over each edge's carriers at 300 K", "program": "The DFT code and BoltzTraP2 26.3.1", "known_error": "We have no test on magnets, whose masses depend strongly on the functional."}, "notes": ["A carrier's mass is the harmonic mean over directions.", "The distance to the next band is the least at one k-point, among the states within 0.1 eV of the edge.", "The moments are held in their order, which a real crystal may have lost at 300 K. Another order, even of nearly the same energy, can halve or double a heavy mass.", "The magnetic cell is 4 times as large as the crystal's primitive cell. That folds the bands, so the next band can be the same one, brought from another wavevector.", "The remaining notes are on the crystal's structure and ground state.", "r²SCAN can choose the wrong magnetic order, or give one to a crystal that really has none."], "caution": "Some of these results are doubtful; see the notes after them.", "values": {"electron_mass_mₑ": 0.68, "electron_masses_by_direction_mₑ": {"at 28° from the normal to the bc plane": 0.49, "at 4° from [1−1−1]": 0.55, "at 2° from [1−11]": 1.9}, "electron_density_of_states_mass_mₑ": 1.6, "effective_density_of_conduction_states_at_300_K_per_cm3": 4.9e+19, "distance_to_the_next_conduction_band_of_its_spin_eV": 0.11, "hole_mass_mₑ": 2.1, "hole_masses_by_direction_mₑ": {"at 11° from [1−1−1]": 1.1, "at 6° from [01−1]": 3.0, "at 18° from the normal to the bc plane": 5.0}, "hole_density_of_states_mass_mₑ": 3.6, "effective_density_of_valence_states_at_300_K_per_cm3": 1.7e+20, "distance_to_the_next_valence_band_of_its_spin_eV": 0.02}, "structure": {"cell": {"a": 3.708, "b": 6.268, "c": 6.915, "alpha": 114.5, "beta": 104.82, "gamma": 92.74}, "sites": [["Mn", "1a", 0, 0, 0], ["Rh", "1a", 0.7085, 0.7319, 0.4823], ["V", "1a", 0.2866, 0.3027, 0.5057], ["Se", "1a", 0.0777, 0.4794, 0.2455], ["Se", "1a", 0.3399, 0.024, 0.7094], ["Se", "1a", 0.6387, 0.9865, 0.2741], ["Se", "1a", 0.8996, 0.5512, 0.7515]], "relaxed_in": "r²SCAN", "starting_structure": "a calculated one from the Open Quantum Materials Database"}, "ground_state": {"method": "r²SCAN", "program": "dft", "energy_above_hull_meV_per_atom": 42, "magnetic_order": "antiferromagnetic"}, "notes_on_the_results": {"notes": ["The gap of these bands, 0.24 eV, is well under HSE06's, 0.95, but HSE06 can overstate the gaps of such compounds, so either may be the nearer.", "The real crystal may be a metal, without these band edges.", "The remaining notes are on the crystal's structure and ground state.", "The crystal's relaxation began in space group Cm with 7 atoms in the primitive cell, and didn't keep that symmetry.", "Against the structure on which the magnetic orders were first compared, the lowest one's relaxation strains the crystal by up to 2.8% and shifts atoms by up to 0.16 Å.", "Calculated moments can open a gap as narrow as this crystal's in one that is really a metal, as r²SCAN's do in TaSe₂, though a real gap may also be wider."]}, "run_times": {"this_property": ["r²SCAN single point with band energies, 7 runs (28 atoms, 192 k-points, spin-polarised): from 3.8 min (bands at 1 k-point) to 10 min (bands at 283 k-points) on 16 vCPUs (AMD EPYC), summing to 53 min.", "BoltzTraP2, band interpolation and Boltzmann transport (28 atoms, 18 bands, 703 irreducible k-points): 31 s on 4 vCPUs (Intel Xeon).", "Together these used 14 vCPU-hours."]}}